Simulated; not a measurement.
{"molecule": "IrCp(C2Me2)(CO)", "what": "How (2-butyne)(carbonyl)(cyclopentadienyl)iridium ionises, takes up an electron and breaks into ions, in the gas", "formula": "C10H11IrO", "ligands": {"Cp": "cyclopentadienyl", "C2Me2": "2-butyne", "CO": "carbonyl"}, "about": "Each species is calculated as one molecule in vacuum, in its lowest form found. Molecules are chosen to fill series, and some have never been made.", "series": ["The ions of MCp(C2Me2)(CO), in the gas", "The ions of IrCp(CO)L (L neutral), in the gas", "Ions by the loss of Cp from MCp(C2Me2)(CO), in the gas", "Ions by the loss of Cp from IrCp(CO)L (L neutral), in the gas", "Ions by the loss of C2Me2 from MCp(C2Me2)(CO), in the gas", "Ions by the loss of L from IrCp(CO)L (L neutral), in the gas", "Ions by the loss of CO from MCp(C2Me2)(CO), in the gas", "Ions by the loss of CO from IrCp(CO)L (L neutral), in the gas"], "method": {"program": "PySCF 2.15.1, with density fitting. Our own code converges most of its orbitals, by direct minimisation, moves the atoms, and does some of its sums in a faster order.", "structures": "Relaxed in ωB97X-D3(BJ) and def2-TZVP (def2-SVP on C and H past 12 atoms), with core potentials beyond Kr, and with diffuse s and p functions for an anion. Differences of its forces gave the harmonic vibrations. Hirshfeld's charges and spins rest on spherical, spin-restricted Hartree–Fock atoms in their ground configurations, with fractional fillings.", "search": "A neutral's shapes, conformers and spins were searched with the learned potential OrbMol-v2, and then with DFT. Each ion was relaxed in its likely spins, first in def2-SVP, from the neutral's structure, from forms that the potential proposed and, with up to 8 atoms, from stretched and bent ones. It's the lowest form that any start reached, even if its bonds changed. Other isomers weren't searched for, and may lie lower.", "energies": "Differences of single points on those structures, with all electrons and scalar relativity (X2C), in x2c-TZVPPall with diffuse s, p and d functions (on H, x2c-TZVPall with a diffuse s). Each electronic state is the lowest found in ωB97X-D3(BJ), and the other methods start from it. Open shells are unrestricted, and so is a singlet where that was found to lower it. The main method is ωB97M-V, whose VV10 term is added after convergence, and B2GP-PLYP is a double hybrid. Each species has the spin that is lowest in ωB97M-V, unless all three other functionals put another lower. PBE0, and r²SCAN more so, tend to spread a hole or an extra electron too widely, which makes such ions too stable. An anion counts only if it holds its electron, in ωB97M-V and at its own structure, since the energy of one that doesn't depends on the basis.", "shared_terms": "Every method's value includes the same spin–orbit shift, from two-component X2C with Boettger's screening, in a split-valence basis, with 30% exact and 70% non-collinear Slater exchange, whose spin part is scaled where a transition metal's spin would otherwise change. In tests that scaling itself lowered a state by up to 0.14 eV (2% of an ionisation energy), and which states had it isn't recorded. The shift can also miss much of a degenerate level's lowering, which matters most in small radicals of heavy metals. Adiabatic values and thresholds are for 0 K, with the same unscaled zero-point energies. Vertical ones have none. An affinity is positive where the anion lies below the neutral.", "neutrals_whose_search_was_refined_in_PBE0-D3(BJ)_in_dft": ["IrCp(C2Me2)(CO)", "Cp", "IrCp(CO)", "MeC≡CMe", "IrCp(C2Me2)", "CO"]}, "checks_against_measurements": ["On 24 measured vertical ionisation energies of transition metals' compounds (d⁰ and d¹⁰ halides and oxides, metallocenes and two carbonyls), ωB97M-V is off by a mean of 0.22 eV (2.3%), which passes the limit of 5% that was set beforehand, as do its trends. It had no case like this one, so this counts as unchecked.", "On 23 measured adiabatic ionisation energies of transition metals' compounds (small oxides, carbonyls, Cp compounds and three monofluorides), ωB97M-V is off by a mean of 0.22 eV (2.9%), which passes the limit of 5% that was set beforehand, as do its trends. It had no case like this one, so this counts as unchecked.", "On 36 measured adiabatic electron affinities of transition metals' compounds (mostly oxides and carbonyls, with only two halides), ωB97M-V is off by a mean of 0.20 eV (9.8%), which passes the limit of 12% that was set beforehand, as do its trends. It had no case like this one, so this counts as unchecked.", "On 14 measured vertical detachment energies (two thirds of them of metal halides' closed-shell anions), ωB97M-V is off by a mean of 0.13 eV (2.7%), but that is too few to judge. It gave no value for 1 more. Its mean signed error is -2.0%, and its largest is 0.22 eV. Its differences between related molecules are 17% off, and 5 of the 5 that are clearly not zero have the right sign. The other methods' mean errors are PBE0-D3(BJ) 11.1% on 14, r²SCAN-D4 15.0% on 14, B2GP-PLYP-D3(BJ) 5.4% on 14, CCSD(T) 1.2% on 14.", "On 16 measured thresholds of dissociative ionisation (of halomethanes, three hydrides and three carbonyls), ωB97M-V is off by a mean of 0.25 eV (2.1%), which passes the limit of 3% that was set beforehand, as do its trends. It had no case like this one, so this counts as unchecked.", "Vertical affinities and the other thresholds have no check of their own."], "check_of_the_search": "120 of these molecules, of up to 25 atoms, were drawn at random and calculated again from other starts, with twice the search. Of 63 main-group ones, 59 kept their ionisation energies and adiabatic affinity within 0.05 eV (about 0.5% of an ionisation energy), and in 1 a value changed by over 0.2 eV or only one search found the ion. Of 57 with a transition metal, 54 kept their ionisation energies and adiabatic affinity within 0.05 eV (about 0.5% of an ionisation energy), and in none a value changed by over 0.2 eV or only one search found the ion.", "check_in_a_second_code": "Psi4 1.11 repeated ωB97M-V's single points for 56 small molecules drawn at random, from its own first guess and with no search for the electronic state. Of 99 adiabatic ionisation energies and affinities, 88 agree within 0.02 eV (about 0.2% of an ionisation energy, or 1% of an affinity), and 9 differ by over 0.1 eV. In 8 of those Psi4's total energies are the higher, as they would be if it stopped in a higher state. The median difference is 0.3 meV. ", "doubts": ["Some of these results are doubtful; see the notes after them."], "ionisation": {"vertical_ionisation_energy": {"eV": {"ωB97M-V": 7.36, "PBE0-D3(BJ)": 7.28, "r²SCAN-D4": 7.19, "B2GP-PLYP-D3(BJ)": 7.36}, "agreement": "They agree on its sign, and span 0.17 eV (2% of ωB97M-V's).", "of_which_eV": {"spin–orbit": -0.06}}, "adiabatic_ionisation_energy": {"eV": {"ωB97M-V": 6.78, "PBE0-D3(BJ)": 6.81, "r²SCAN-D4": 6.8, "B2GP-PLYP-D3(BJ)": 6.93}, "agreement": "They agree on its sign, and span 0.15 eV (2% of ωB97M-V's).", "of_which_eV": {"zero-point": 0.0, "spin–orbit": 0.01}}, "the_ion's_relaxation_from_the_neutral's_structure_in_ωB97M-V_eV": -0.65, "the_orbital_that_is_emptied_in_ωB97M-V": {"percent_on": {"C 2p": 61, "Ir 5d": 25, "O 2p": 8}, "rms_radius_Å": 2.2, "without_that_electron_it_is_a": "doublet"}}, "attachment": {"adiabatic_electron_affinity": {"the_ion_is": "rearranged", "eV": {"ωB97M-V": 0.12, "PBE0-D3(BJ)": 0.25, "r²SCAN-D4": 0.47, "B2GP-PLYP-D3(BJ)": 0.14}, "agreement": "They agree on its sign, and span 0.35 eV (292% of ωB97M-V's).", "of_which_eV": {"zero-point": 0.13, "spin–orbit": 0.01}}, "anion's_vertical_detachment_energy": {"the_ion_is": "rearranged", "eV": {"ωB97M-V": 2.2, "PBE0-D3(BJ)": 2.12, "r²SCAN-D4": 2.08, "B2GP-PLYP-D3(BJ)": 1.95}, "agreement": "They agree on its sign, and span 0.25 eV (11% of ωB97M-V's).", "of_which_eV": {"spin–orbit": -0.07}}, "the_extra_electron's_orbital_in_the_relaxed_anion_in_ωB97M-V": {"percent_on": {"C 2p": 52, "Ir 5d": 43}, "rms_radius_Å": 2.2, "without_that_electron_it_is_a": "singlet"}, "notes": ["At the neutral's structure, IrCp(C2Me2)(CO)⁻ isn't bound in these calculations, so no vertical affinity is given.", "IrCp(C2Me2)(CO)⁻ has 2 stretched or broken Ir–C bonds (3.11, 3.45 Å).", "A spectrum is unlikely to show the adiabatic value, since that form is so unlike the neutral, and a barrier may lie between them.", "In the search's def2-SVP, the lowest form with the neutral's bonds is a doublet 0.5 eV higher, which may not be a minimum.", "With its dipole of 2.7 D in ωB97M-V, the neutral may hold an electron very weakly at its own structure, farther out than these bases reach."]}, "breaking": {"a_threshold_is": "The least energy that an electron has to bring, for two parts at rest in their lowest forms. An ion can appear later than that, since no barrier or rate of breaking is calculated, and attachment happens only at the molecule's resonances, which aren't calculated either. A negative threshold means that the step gives out energy. To break a bond into neutrals or an ion pair, an electron usually has to excite the molecule first, which can take several eV more than the energy given. Only the breaks that are listed were calculated, and another, such as one within a ligand or the loss of H2 or HX, may need less.", "breaks": [{"parts": [{"species": "Ir(C2Me2)(CO)", "name": "(2-butyne)(carbonyl)iridium", "spins": {"Ir(C2Me2)(CO)": "doublet", "Ir(C2Me2)(CO)⁺": "singlet", "Ir(C2Me2)(CO)⁻": "singlet"}, "in_ωB97M-V_eV": {"adiabatic ionisation energy": 7.04, "adiabatic electron affinity": 1.55}}, {"species": "Cp", "name": "cyclopentadienyl radical", "spins": {"Cp": "doublet", "Cp⁺": "triplet", "Cp⁻": "singlet"}, "in_ωB97M-V_eV": {"adiabatic ionisation energy": 8.32, "adiabatic electron affinity": 1.78}}], "thresholds": [{"bond dissociation energy at 0 K": "IrCp(C2Me2)(CO) → Ir(C2Me2)(CO) + Cp", "eV": {"ωB97M-V": 3.8, "PBE0-D3(BJ)": 3.73, "r²SCAN-D4": 3.55, "B2GP-PLYP-D3(BJ)": 4.06}, "agreement": "They agree on its sign, and span 0.51 eV (13% of ωB97M-V's).", "of_which_eV": {"zero-point": -0.22, "spin–orbit": -0.03}}, {"dissociative ionisation": "e⁻ + IrCp(C2Me2)(CO) → Ir(C2Me2)(CO)⁺ + Cp + 2 e⁻", "eV": {"ωB97M-V": 10.84, "PBE0-D3(BJ)": 10.73, "r²SCAN-D4": 10.57, "B2GP-PLYP-D3(BJ)": 11.01}, "agreement": "They agree on its sign, and span 0.44 eV (4% of ωB97M-V's).", "of_which_eV": {"zero-point": -0.2, "spin–orbit": 0.01}, "dissociation_energy_of_IrCp(C2Me2)(CO)⁺_into_these_in_ωB97M-V_eV": 4.06}, {"dissociative ionisation": "e⁻ + IrCp(C2Me2)(CO) → Ir(C2Me2)(CO) + Cp⁺ + 2 e⁻", "eV": {"ωB97M-V": 12.12, "PBE0-D3(BJ)": 11.98, "r²SCAN-D4": 11.74, "B2GP-PLYP-D3(BJ)": 12.24}, "agreement": "They agree on its sign, and span 0.50 eV (4% of ωB97M-V's).", "of_which_eV": {"zero-point": -0.14, "spin–orbit": -0.03}, "dissociation_energy_of_IrCp(C2Me2)(CO)⁺_into_these_in_ωB97M-V_eV": 5.34}, {"dissociative attachment": "e⁻ + IrCp(C2Me2)(CO) → Ir(C2Me2)(CO)⁻ + Cp", "eV": {"ωB97M-V": 2.25, "PBE0-D3(BJ)": 2.12, "r²SCAN-D4": 1.88, "B2GP-PLYP-D3(BJ)": 2.16}, "agreement": "They agree on its sign, and span 0.37 eV (16% of ωB97M-V's).", "of_which_eV": {"zero-point": -0.23, "spin–orbit": 0.05}, "dissociation_energy_of_IrCp(C2Me2)(CO)⁻_into_these_in_ωB97M-V_eV": 2.37}, {"dissociative attachment": "e⁻ + IrCp(C2Me2)(CO) → Ir(C2Me2)(CO) + Cp⁻", "eV": {"ωB97M-V": 2.02, "PBE0-D3(BJ)": 2.0, "r²SCAN-D4": 1.86, "B2GP-PLYP-D3(BJ)": 2.22}, "agreement": "They agree on its sign, and span 0.36 eV (18% of ωB97M-V's).", "of_which_eV": {"zero-point": -0.22, "spin–orbit": -0.03}, "dissociation_energy_of_IrCp(C2Me2)(CO)⁻_into_these_in_ωB97M-V_eV": 2.14}, {"ion pair": "e⁻ + IrCp(C2Me2)(CO) → Ir(C2Me2)(CO)⁺ + Cp⁻ + e⁻", "eV": {"ωB97M-V": 9.06, "PBE0-D3(BJ)": 9.0, "r²SCAN-D4": 8.88, "B2GP-PLYP-D3(BJ)": 9.17}, "agreement": "They agree on its sign, and span 0.29 eV (3% of ωB97M-V's).", "of_which_eV": {"zero-point": -0.2, "spin–orbit": 0.01}}]}, {"parts": [{"species": "IrCp(CO)", "name": "carbonyl(cyclopentadienyl)iridium", "spins": {"IrCp(CO)": "triplet", "IrCp(CO)⁺": "doublet", "IrCp(CO)⁻": "doublet"}, "in_ωB97M-V_eV": {"adiabatic ionisation energy": 6.87, "adiabatic electron affinity": 1.53}}, {"species": "MeC≡CMe", "name": "2-butyne", "spins": {"MeC≡CMe": "singlet", "MeC≡CMe⁺": "doublet"}, "in_ωB97M-V_eV": {"adiabatic ionisation energy": 9.22}, "notes": ["No form of MeC≡CMe⁻ was found that holds its electron and lies less than 1 eV above MeC≡CMe, in ωB97X-D3(BJ) and without zero-point energy."]}], "thresholds": [{"bond dissociation energy at 0 K": "IrCp(C2Me2)(CO) → IrCp(CO) + MeC≡CMe", "eV": {"ωB97M-V": 2.47, "PBE0-D3(BJ)": 2.63, "r²SCAN-D4": 2.56, "B2GP-PLYP-D3(BJ)": 2.81}, "agreement": "They agree on its sign, and span 0.34 eV (14% of ωB97M-V's).", "of_which_eV": {"zero-point": -0.08, "spin–orbit": -0.01}}, {"dissociative ionisation": "e⁻ + IrCp(C2Me2)(CO) → IrCp(CO)⁺ + MeC≡CMe + 2 e⁻", "eV": {"ωB97M-V": 9.34, "PBE0-D3(BJ)": 9.56, "r²SCAN-D4": 9.64, "B2GP-PLYP-D3(BJ)": 9.7}, "agreement": "They agree on its sign, and span 0.36 eV (4% of ωB97M-V's).", "of_which_eV": {"zero-point": -0.07, "spin–orbit": -0.01}, "dissociation_energy_of_IrCp(C2Me2)(CO)⁺_into_these_in_ωB97M-V_eV": 2.56}, {"dissociative ionisation": "e⁻ + IrCp(C2Me2)(CO) → IrCp(CO) + MeC≡CMe⁺ + 2 e⁻", "eV": {"ωB97M-V": 11.69, "PBE0-D3(BJ)": 11.74, "r²SCAN-D4": 11.54, "B2GP-PLYP-D3(BJ)": 12.17}, "agreement": "They agree on its sign, and span 0.63 eV (5% of ωB97M-V's).", "of_which_eV": {"zero-point": -0.19, "spin–orbit": -0.01}, "dissociation_energy_of_IrCp(C2Me2)(CO)⁺_into_these_in_ωB97M-V_eV": 4.91}, {"dissociative attachment": "e⁻ + IrCp(C2Me2)(CO) → IrCp(CO)⁻ + MeC≡CMe", "eV": {"ωB97M-V": 0.93, "PBE0-D3(BJ)": 1.06, "r²SCAN-D4": 0.95, "B2GP-PLYP-D3(BJ)": 1.0}, "agreement": "They agree on its sign, and span 0.13 eV (14% of ωB97M-V's).", "of_which_eV": {"zero-point": -0.14, "spin–orbit": 0.02}, "dissociation_energy_of_IrCp(C2Me2)(CO)⁻_into_these_in_ωB97M-V_eV": 1.05}, {"ion pair": "e⁻ + IrCp(C2Me2)(CO) → IrCp(CO)⁻ + MeC≡CMe⁺ + e⁻", "eV": {"ωB97M-V": 10.16, "PBE0-D3(BJ)": 10.18, "r²SCAN-D4": 9.93, "B2GP-PLYP-D3(BJ)": 10.35}, "agreement": "They agree on its sign, and span 0.42 eV (4% of ωB97M-V's).", "of_which_eV": {"zero-point": -0.25, "spin–orbit": 0.02}}]}, {"parts": [{"species": "IrCp(C2Me2)", "name": "(2-butyne)(cyclopentadienyl)iridium", "spins": {"IrCp(C2Me2)": "singlet", "IrCp(C2Me2)⁺": "doublet", "IrCp(C2Me2)⁻": "doublet"}, "in_ωB97M-V_eV": {"adiabatic ionisation energy": 7.18, "adiabatic electron affinity": 0.01}}, {"species": "CO", "name": "carbon monoxide", "spins": {"CO": "singlet", "CO⁺": "doublet"}, "in_ωB97M-V_eV": {"adiabatic ionisation energy": 14.21}, "notes": ["No form of CO⁻ was found that holds its electron and lies less than 1 eV above CO, in ωB97X-D3(BJ) and without zero-point energy."]}], "thresholds": [{"bond dissociation energy at 0 K": "IrCp(C2Me2)(CO) → IrCp(C2Me2) + CO", "eV": {"ωB97M-V": 0.99, "PBE0-D3(BJ)": 1.28, "r²SCAN-D4": 1.4, "B2GP-PLYP-D3(BJ)": 1.27}, "agreement": "They agree on its sign, and span 0.41 eV (41% of ωB97M-V's).", "of_which_eV": {"zero-point": -0.1, "spin–orbit": -0.01}}, {"dissociative ionisation": "e⁻ + IrCp(C2Me2)(CO) → IrCp(C2Me2)⁺ + CO + 2 e⁻", "eV": {"ωB97M-V": 8.17, "PBE0-D3(BJ)": 8.37, "r²SCAN-D4": 8.41, "B2GP-PLYP-D3(BJ)": 8.43}, "agreement": "They agree on its sign, and span 0.26 eV (3% of ωB97M-V's).", "of_which_eV": {"zero-point": -0.09, "spin–orbit": -0.01}, "dissociation_energy_of_IrCp(C2Me2)(CO)⁺_into_these_in_ωB97M-V_eV": 1.39}, {"dissociative ionisation": "e⁻ + IrCp(C2Me2)(CO) → IrCp(C2Me2) + CO⁺ + 2 e⁻", "eV": {"ωB97M-V": 15.2, "PBE0-D3(BJ)": 15.26, "r²SCAN-D4": 15.23, "B2GP-PLYP-D3(BJ)": 15.29}, "agreement": "They agree on its sign, and span 0.09 eV (1% of ωB97M-V's).", "of_which_eV": {"zero-point": -0.1, "spin–orbit": -0.01}, "dissociation_energy_of_IrCp(C2Me2)(CO)⁺_into_these_in_ωB97M-V_eV": 8.43}, {"dissociative attachment": "e⁻ + IrCp(C2Me2)(CO) → IrCp(C2Me2)⁻ + CO", "eV": {"ωB97M-V": 0.98, "PBE0-D3(BJ)": 1.34, "r²SCAN-D4": 1.41, "B2GP-PLYP-D3(BJ)": 1.33}, "agreement": "They agree on its sign, and span 0.43 eV (44% of ωB97M-V's).", "of_which_eV": {"zero-point": -0.21, "spin–orbit": 0.03}, "dissociation_energy_of_IrCp(C2Me2)(CO)⁻_into_these_in_ωB97M-V_eV": 1.1}, {"ion pair": "e⁻ + IrCp(C2Me2)(CO) → IrCp(C2Me2)⁻ + CO⁺ + e⁻", "eV": {"ωB97M-V": 15.19, "PBE0-D3(BJ)": 15.32, "r²SCAN-D4": 15.24, "B2GP-PLYP-D3(BJ)": 15.36}, "agreement": "They agree on its sign, and span 0.17 eV (1% of ωB97M-V's).", "of_which_eV": {"zero-point": -0.21, "spin–orbit": 0.03}}]}], "notes": ["In ωB97M-V the lowest dissociative ionisation here is e⁻ + IrCp(C2Me2)(CO) → IrCp(C2Me2)⁺ + CO + 2 e⁻, at 8.17 eV. It's the lowest in the other methods too.", "In ωB97M-V the lowest dissociative attachment here is e⁻ + IrCp(C2Me2)(CO) → IrCp(CO)⁻ + MeC≡CMe, at 0.93 eV. It's the lowest in the other methods too."]}, "structures": [{"species": "IrCp(C2Me2)(CO)", "spin": "singlet", "in_ωB97X-D3(BJ)": {"parts": [{"part": "Ir", "count": 1, "Hirshfeld_charge_e": 0.12}, {"part": "Cp", "count": 1, "distances_Å": {"Ir–C": [2.207, 2.273, 2.274, 2.296, 2.298]}, "Hirshfeld_charge_e": 0.01}, {"part": "C2Me2", "count": 1, "distances_Å": {"Ir–C": [2.096, 2.096]}, "Hirshfeld_charge_e": -0.05}, {"part": "CO", "count": 1, "distances_Å": {"Ir–C": 1.827}, "Hirshfeld_charge_e": -0.08}], "angles_degrees": {"C–Ir–C2Me2": [91], "C–Ir–Cp": [137], "C2Me2–Ir–Cp": [132]}, "zero_point_energy_eV": 4.924, "atoms_Å": "Ir 0.000 0.000 0.000; C -0.153 -1.614 1.626; C 1.113 -1.757 0.977; C 1.863 -0.562 1.178; C 1.027 0.340 1.924; C -0.206 -0.329 2.240; H -0.944 -2.363 1.641; H 1.443 -2.632 0.418; H 2.878 -0.369 0.837; H 1.315 1.333 2.266; H -1.022 0.069 2.840; C -2.952 -0.868 -1.234; C -1.478 -0.741 -1.288; C -0.352 -0.878 -1.871; C 0.492 -1.286 -3.017; H -3.420 0.127 -1.171; H -3.264 -1.432 -0.341; H -3.339 -1.383 -2.129; H 1.280 -1.984 -2.693; H 0.995 -0.409 -3.454; H -0.111 -1.773 -3.800; C -0.165 1.676 -0.709; O -0.273 2.733 -1.160"}}, {"species": "IrCp(C2Me2)(CO)⁺", "spin": "doublet", "⟨S²⟩_in_ωB97M-V": 0.76, "starts_relaxed": {"by the learned potential": 32, "by DFT": 2}, "in_ωB97X-D3(BJ)": {"parts": [{"part": "Ir", "count": 1, "Hirshfeld_charge_e": 0.22, "Hirshfeld_spin": 0.5}, {"part": "Cp", "count": 1, "distances_Å": {"Ir–C": [2.212, 2.222, 2.222, 2.252, 2.264]}, "Hirshfeld_charge_e": 0.38, "Hirshfeld_spin": 0.23}, {"part": "C2Me2", "count": 1, "distances_Å": {"Ir–C": [2.109, 2.131]}, "Hirshfeld_charge_e": 0.28, "Hirshfeld_spin": 0.2}, {"part": "CO", "count": 1, "distances_Å": {"Ir–C": 1.907}, "Hirshfeld_charge_e": 0.12, "Hirshfeld_spin": 0.07}], "angles_degrees": {"C–Ir–C2Me2": [97], "C–Ir–Cp": [127], "C2Me2–Ir–Cp": [136]}, "zero_point_energy_eV": 4.924, "atoms_Å": "Ir 0.000 0.000 0.000; C 2.105 0.123 0.826; C 1.228 0.928 1.603; C 0.233 0.066 2.199; C 0.500 -1.271 1.790; C 1.621 -1.228 0.894; H 2.957 0.474 0.245; H 1.307 2.006 1.747; H -0.561 0.380 2.877; H -0.065 -2.157 2.077; H 2.083 -2.089 0.414; C -0.579 0.872 -3.149; C -0.218 -0.122 -2.117; C -0.049 -1.294 -1.664; C 0.210 -2.747 -1.781; H 0.077 1.752 -3.100; H -1.619 1.208 -3.014; H -0.495 0.410 -4.144; H -0.220 -3.306 -0.939; H 1.293 -2.940 -1.826; H -0.238 -3.113 -2.717; C -1.388 1.298 -0.156; O -2.200 2.089 -0.207"}}, {"species": "IrCp(C2Me2)(CO)⁻", "spin": "doublet", "⟨S²⟩_in_ωB97M-V": 0.78, "starts_relaxed": {"by the learned potential": 28, "by DFT": 3}, "in_ωB97X-D3(BJ)": {"parts": [{"part": "Ir", "count": 1, "Hirshfeld_charge_e": 0.07, "Hirshfeld_spin": 0.58}, {"part": "Cp", "count": 1, "distances_Å": {"Ir–C": [2.279, 2.36, 3.019, 3.111, 3.445]}, "Hirshfeld_charge_e": -0.49, "Hirshfeld_spin": 0.3}, {"part": "C2Me2", "count": 1, "distances_Å": {"Ir–C": [1.978, 2.026]}, "Hirshfeld_charge_e": -0.33, "Hirshfeld_spin": 0.14}, {"part": "CO", "count": 1, "distances_Å": {"Ir–C": 1.853}, "Hirshfeld_charge_e": -0.25, "Hirshfeld_spin": -0.02}], "angles_degrees": {"C–Ir–C2Me2": [130], "C–Ir–Cp": [121], "C2Me2–Ir–Cp": [109]}, "zero_point_energy_eV": 4.797, "atoms_Å": "Ir 0.000 0.000 0.000; C 1.449 -2.737 1.509; C 2.343 -1.851 0.870; C 1.973 -0.512 1.191; C 0.815 -0.582 2.047; C 0.509 -1.978 2.222; H 1.429 -3.824 1.383; H 3.159 -2.135 0.199; H 2.607 0.365 1.045; H 0.489 0.204 2.732; H -0.341 -2.366 2.791; C -2.326 -0.172 -2.372; C -1.186 -0.548 -1.485; C -0.324 -1.535 -1.281; C 0.021 -2.882 -1.813; H -2.117 0.778 -2.892; H -3.242 -0.013 -1.778; H -2.538 -0.946 -3.133; H -0.037 -3.629 -1.004; H 1.066 -2.896 -2.166; H -0.635 -3.206 -2.644; C -0.223 1.798 0.388; O -0.386 2.952 0.490"}}], "notes_on_the_results": {"doubts": ["ωB97M-V lies 0.35 eV outside the other functionals' range for e⁻ + IrCp(C2Me2)(CO) → IrCp(C2Me2)⁻ + CO, so the main value is unsure. In smaller compounds of transition metals where it did so, CCSD(T) usually lay towards the others.", "The singlet of IrCp(CO) lies too close to its triplet to be sure of its spin."]}, "run_times": ["ωB97X-D3(BJ) relaxations of a neutral species, with its vibrations, and its single points in four functionals and with spin–orbit coupling, and its ions at that structure, its Hartree–Fock orbitals and its dipole in small fields, in PySCF, 2 runs (21 to 23 atoms): 822 to 1,877 s each on 16 vCPUs (AMD EPYC).", "search over the ions' shapes, conformers and spins, with the learned potential OrbMol-v2, 6 runs (10 to 23 atoms): 28 to 233 s each on 4 vCPUs (AMD EPYC).", "ωB97X-D3(BJ) relaxations of a cation, with its vibrations, and its single points in four functionals and with spin–orbit coupling, in PySCF, 2 runs (21 to 23 atoms): 1,686 to 2,273 s each on 16 vCPUs (AMD EPYC, Intel Xeon).", "ωB97X-D3(BJ) relaxations of an anion, with its vibrations, and its single points in four functionals and with spin–orbit coupling, in PySCF, 2 runs (21 to 23 atoms): 1,251 to 2,938 s each on 16 vCPUs (Intel Xeon).", "search over shapes, conformers and spins, with the learned potential OrbMol-v2 (13 atoms): 36 s on 4 vCPUs (AMD EPYC).", "ωB97X-D3(BJ) relaxations of a neutral species, with its vibrations, and its single points in four functionals and with spin–orbit coupling, and its ions at that structure, its Hartree–Fock orbitals and its dipole in small fields, in PySCF, 2 runs (13 atoms): 1,215 to 2,103 s each on 8 vCPUs (AMD EPYC).", "ωB97X-D3(BJ) relaxations of a cation, with its vibrations, and its single points in four functionals and with spin–orbit coupling, in PySCF, 2 runs (13 atoms): 514 to 935 s each on 8 vCPUs (AMD EPYC).", "ωB97X-D3(BJ) relaxations of an anion, with its vibrations, and its single points in four functionals and with spin–orbit coupling, in PySCF, 2 runs (13 atoms): 610 to 1,536 s each on 8 vCPUs (AMD EPYC, Intel Xeon).", "ωB97X-D3(BJ) relaxations of a neutral species, with its vibrations, and its single points in four functionals and with spin–orbit coupling, and its ions at that structure, its Hartree–Fock orbitals and its dipole in small fields, in PySCF, 3 runs (2 to 10 atoms): 21 to 519 s each on 4 vCPUs (AMD EPYC).", "ωB97X-D3(BJ) relaxations of a cation, with its vibrations, and its single points in four functionals and with spin–orbit coupling, in PySCF, 3 runs (2 to 10 atoms): 26 to 537 s each on 4 vCPUs (AMD EPYC).", "ωB97X-D3(BJ) relaxations of an anion, with its vibrations, and its single points in four functionals and with spin–orbit coupling, in PySCF (10 atoms): 441 s on 4 vCPUs (AMD EPYC).", "ωB97X-D3(BJ) relaxations of an anion, in PySCF, 2 runs (2 to 10 atoms): 14 to 78 s each on 4 vCPUs (AMD EPYC)."]}